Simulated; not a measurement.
{"property": "capture of carriers at a defect's level", "host": "germanium", "formula": "Ge", "space_group": "Fd-3m", "defect": "a vacancy of Ge", "symbol": "v_Ge", "level": "(-2/-3)", "series": ["Capture at the levels of v_Ge in germanium", "Capture at the (-2/-3) level of v_Ge in germanium, alone and with a neighbouring defect", "Capture at the (-2/-3) level of defects on a site of Ge in germanium", "Capture at the (-2/-3) level of a vacancy on a group-IV site, in several hosts"], "method": "Every value is calculated by DFT, and not measured, in our plane-wave PAW DFT code. Each is under its method's name: the screened hybrid HSE06; DD-r²SCAN, which is r²SCAN with a share of 1/ε∞ = 0.065 of unscreened exact exchange; the middle-range hybrid HISS; or plain r²SCAN, whose gap is too narrow. The cell has 216 sites, on the measured lattice (at 298 K, doi:10.1107/S0021889875010965), with a shifted 2×2×2 k-mesh and smooth cutoffs centred on 360 eV (HSE06 and HISS) and 390 eV (DD-r²SCAN and r²SCAN). The defect's runs and the band edges take large frozen cores for Ge. Each charge's start came from a search of many sites, shapes and spins in r²SCAN and HSE06, on an earlier build. HSE06 relaxed those starts. To find two states that a downhill path joins, one charge's structure is then given the other charge and relaxed. Each method relaxed both states at those spins, and followed each along the line through the minima, with closed shells kept unpolarised. Lower electronic states were searched for at both minima's structures, and not at the other points. The points take a looser SCF tolerance than the default, which moved a test's energy by under 0.2 meV. Where the carrier leaves its orbital on the defect, the difference of the two curves is extended as a straight line. Levels have Kumagai and Oba's correction (Phys. Rev. B 89, 195205), and count from that method's own band edges. Cross-sections follow Alkauskas, Yan and Van de Walle (Phys. Rev. B 90, 075202), on each method's anharmonic curves. All take HSE06's electron–phonon coupling with the bands within 26 meV of the edge, uncorrected for the cell's charge, and a point charge's Sommerfeld factor at HSE06's harmonic mean mass. That analysis is by our own code. There is no spin–orbit coupling, dispersion term, vibrational entropy or narrowing of the gap by vibrations.", "lab_check": {"result": "This kind missed most of the marks that were set before it was compared with measurements. Only its levels passed. The figures are HSE06's, mostly for Si, Ge and GaN, and no gate oxide or silicon nitride was checked.", "levels": "Passed in HSE06 and DD-r²SCAN, and missed in the other two. 55 of 57 were found, and missed by 0.13 eV on average (10% of the gap), and by up to 0.67. DD-r²SCAN's missed by 0.13, HISS's by 0.18 and r²SCAN's by 0.28. Differences within a host missed by 0.14 eV, which is 90% of their mean size, though those over 0.2 eV had the right sign in 93% of pairs. The only three in oxides (Ga₂O₃ and ZnO) were all about 0.4 eV too shallow (34 to 71% of their depth). HSE06's gaps of GaN and AlN are 8% too narrow, and the other hybrids' 5 to 16% too wide. Oxides' gaps may be further off.", "relaxation_energies": "Missed. 20 were too large by 0.17 eV on average (53% of the measured mean), as an offset and not a factor, and the other hybrids' were larger still. In GaN about 0.07 eV of that comes from how the measured ones are defined. Changes within a host were good to 28%, and those over 0.1 eV had the right sign in 96% of pairs. Ten phonon energies were 37% too low, largely as they leave out the ions beyond the cell.", "light": "Missed. All 16 energies were too low, by 0.45 eV on average (17%; DD-r²SCAN's missed by 12% and HISS's by 11%) and by up to 1.3 in ZnO, though changes over 0.2 eV within a host all had the right sign. Ten widths in GaN were within 11% on average, but their order was unreliable.", "cross_sections": "Missed badly. 30 of 44 got a value. The 16 that release under three times their relaxation energy were off by a median factor of 10, and by up to 10⁵. The other 14 were off by a median factor of about 6,000, and by up to 10¹⁰ or more, nearly all too low, as were all 7 at attractive centres.", "barriers": "Missed. The cross-sections' own had a value for only 11, which missed by 0.02 eV on average, or as much as their size. Of the 16 classical barriers on the curves, 8 were under 0.1 eV, and the rest were 0.12 to 2.3 eV. So a high barrier or a small cross-section here doesn't show that the real capture is slow."}, "known_error": "A random sample, of 69 levels of 25 defects, was repeated in HSE06 in a cell about twice as large, at one k-point. In gaps over 2 eV the levels moved by 0.3% of the gap on average, the relaxation energies by 1.5% of their mean and the barriers by 5% of theirs. In narrower gaps those were 1.3%, 7% and 27%, the last mostly in a few cases. Cross-sections typically moved under twofold, but at worst by over 10⁵ (in Ge). By the later, fuller set of those repeats, about one in nine distances between the minima, and one in seven Huang–Rhys factors, moved by 10% or more. Searching 26 crossings in all coordinates changed their barriers by about 20% of their mean, and lowered 5 by over 0.1 eV. In a small cell, VASP's HSE06 repeated 172 sums of the two relaxation energies to 0.3% of their mean in the wider gaps, and to 0.5% in the narrower. In one more it ended in another electronic state, and was 55% higher. A barrier that rests on an extended curve is rough. Searching 61 defects again, with three times the random moves, found a lower state at 7 of their 183 stable charges (4%).", "definitions": "Q is the mass-weighted distance along the straight line from the higher charge's minimum (x = 0) to the lower's (x = 1). A charge's relaxation energy is its energy at the other's structure above its own minimum. Its phonon energy is from the cell's curvature along Q about that minimum, and its Huang–Rhys factor counts the phonons in its relaxation. A barrier on the curves is the least classical energy at which the two states meet, with the carrier at its band's edge. Tunnelling or a crossing off the line can make a real activation energy far lower, and a repulsive centre's field adds to it. Marcus's is (released − λ)²/4λ, for the mean relaxation energy λ, where the two are within twofold. A capture is inverted if it releases more than the final charge's relaxation energy. Light's energies are vertical ones, between the level and that band's edge. They're given where they lie in the gap and both charges keep the carrier on the defect, and don't show that it glows. A width is at half height, for a Gaussian. It takes one vibration along the line for all those in the cell, and so is narrower than they would give wherever soft and stiff ones both take part. A cross-section is for direct capture by many phonons alone, into one final structure, and is the coefficient over √(3kT/m), with the density-of-states mass. It leaves out capture through excited or hydrogen-like states, other vibrations, Auger capture and light, so a real one can be far larger. The carrier is taken to be in its band, though many oxides trap holes by themselves. A host's atom between the sites, with an empty site beside it, has sometimes just swung aside by about 1 Å, with its bonds whole. A small v is a vacancy.", "notes_with_values_in_HSE06_unless_they_name_another_method": ["Some of these results are doubtful; see the notes after them."], "band_gap_eV": {"HSE06": 0.79, "DD-r²SCAN": 0.7, "HISS": 1.06, "r²SCAN": 0.45}, "level_above_valence_band_eV": {"HSE06": 0.59, "DD-r²SCAN": 0.58, "HISS": 0.79, "r²SCAN": 0.48}, "distance_between_the_minima_u½Å": {"HSE06": 2.17, "DD-r²SCAN": 2.09, "HISS": 2.75, "r²SCAN": 1.69}, "longest_move_of_an_atom_Å": {"HSE06": 0.09, "DD-r²SCAN": 0.08, "HISS": 0.13, "r²SCAN": 0.07}, "states": [{"charge": -2, "net_spin_μB": 2, "structure_in_HSE06": "A 4-fold site of Ge is empty.", "relaxation_energy_eV": {"HSE06": 0.05, "DD-r²SCAN": 0.04, "HISS": 0.09, "r²SCAN": 0.03}, "phonon_energy_meV": {"HSE06": 8, "DD-r²SCAN": 8, "HISS": 9, "r²SCAN": 9}, "Huang_Rhys_factor": {"HSE06": 6.0, "DD-r²SCAN": 5.5, "HISS": 9.4, "r²SCAN": 3.4}}, {"charge": -3, "net_spin_μB": 1, "structure_in_HSE06": "A 4-fold site of Ge is empty.", "relaxation_energy_eV": {"HSE06": 0.07, "DD-r²SCAN": 0.06, "HISS": 0.11, "r²SCAN": 0.04}, "phonon_energy_meV": {"HSE06": 11, "DD-r²SCAN": 11, "HISS": 12, "r²SCAN": 11}, "Huang_Rhys_factor": {"HSE06": 5.9, "DD-r²SCAN": 5.6, "HISS": 9.7, "r²SCAN": 3.5}}], "electron_capture": {"reaction": "v_Ge(-2) + e⁻ → v_Ge(-3)", "centre": "repulsive", "energy_released_eV": {"HSE06": 0.2, "DD-r²SCAN": 0.13, "HISS": 0.28, "r²SCAN": -0.03}, "barrier_rests_on_an_extended_curve_in": "HSE06, DD-r²SCAN and HISS", "barrier_on_the_curves_eV": {"HSE06": 0.03, "DD-r²SCAN": 0.01, "HISS": 0.04, "r²SCAN": 0.03}, "Marcus's_barrier_eV": {"HSE06": 0.1, "DD-r²SCAN": 0.03, "HISS": 0.08, "r²SCAN": 0.03}, "emitted_light_eV": {"HSE06": 0.14, "DD-r²SCAN": 0.06, "HISS": 0.16}, "its_width_at_0_K_eV": {"HSE06": 0.07, "HISS": 0.09}, "absorbed_light_that_frees_the_carrier_eV": {"HSE06": 0.25, "DD-r²SCAN": 0.17, "HISS": 0.36}, "doubts_on_the_cross_section": "In HSE06 the capture releases over three times its relaxation energy, where one vibration gives far too little, and other routes usually take over. The coupling is that of one of several orbitals of nearly the same energy, so the carrier's own may differ.", "direct_multiphonon_cross_section_at_300_K_cm²": {"HSE06": 4.2e-17, "DD-r²SCAN": 6.1e-17, "HISS": 3.3e-17, "r²SCAN": 1.1e-19}, "its_range_among_the_hybrids_in_decades": 0.3, "in_HSE06": {"coupling_eV_per_u½Å": 0.0048, "coupling_taken_at": "v_Ge(-3)", "Sommerfeld_factor_at_300_K": 0.033, "coefficient_at_300_K_cm³_per_s": 1.1e-09, "cross_section_cm²": {"150 K": 7e-18, "450 K": 7.8e-17}, "its_activation_energy_near_300_K_eV": 0.05}}, "hole_capture": {"reaction": "v_Ge(-3) + h⁺ → v_Ge(-2)", "centre": "attractive", "energy_released_eV": {"HSE06": 0.59, "DD-r²SCAN": 0.58, "HISS": 0.79, "r²SCAN": 0.48}, "barrier_on_the_curves_eV": {"HSE06": "not found, as too few points count", "DD-r²SCAN": "not found, as too few points count", "HISS": "not found, as too few points count", "r²SCAN": "not found, as too few points count"}, "Marcus's_barrier_eV": {"HSE06": 1.26, "DD-r²SCAN": 1.3, "HISS": 1.18, "r²SCAN": 1.38}, "emitted_light_eV": {"HSE06": 0.54, "DD-r²SCAN": 0.53, "HISS": 0.7, "r²SCAN": 0.45}, "its_width_at_0_K_eV": {"HSE06": 0.05, "DD-r²SCAN": 0.04, "HISS": 0.06, "r²SCAN": 0.04}, "absorbed_light_that_frees_the_carrier_eV": {"HSE06": 0.65, "DD-r²SCAN": 0.64, "HISS": 0.9}, "no_cross_section": "The curves give none."}, "agreement_between_methods": {"the_level_lies": {"in the gap's upper half": "HSE06, DD-r²SCAN and HISS", "outside the gap": "r²SCAN"}, "the_electron's_capture_is": {"inverted": "HSE06, DD-r²SCAN and HISS", "not inverted": "r²SCAN"}, "the_hole's_capture_is": {"inverted": "HSE06, DD-r²SCAN, HISS and r²SCAN"}, "range_of_λ_among_the_hybrids_as_percent_of_its_mean": 67}, "atoms_in_HSE06": {"orbital_that_takes_the_carrier": "By Löwdin's projections at x = 0.5 and one k-point, which can make like atoms differ, it has 14% on Ge2 (mostly p) and 14% on Ge1 (mostly p), and 22% on the half of the atoms that is furthest from the defect.", "bonds_and_near_distances_that_change_most_Å_from_-2_to_-3": ["Ge1–Ge3 3.279 → 3.164", "Ge4–Ge2 3.280 → 3.169", "Ge1–Ge4 3.273 → 3.165", "Ge8–Ge1 2.511 → 2.493", "Ge10–Ge3 2.510 → 2.528", "Ge5–Ge3 2.511 → 2.493", "Ge6–Ge2 2.511 → 2.493", "Ge7–Ge4 2.511 → 2.494", "Ge1–Ge9 2.510 → 2.527"], "shortest_distances_between_a_vacancy's_neighbours_Å": ["Ge–Ge 3.27 → 3.17 (4.00 in the perfect crystal)", "Ge–Ge 3.27 → 3.17 (4.00 in the perfect crystal)", "Ge–Ge 3.28 → 3.16 (4.00 in the perfect crystal)", "Ge–Ge 3.28 → 3.17 (4.00 in the perfect crystal)", "Ge–Ge 3.28 → 3.29 (4.00 in the perfect crystal)", "Ge–Ge 3.28 → 3.30 (4.00 in the perfect crystal)"], "columns": "atom | place at x = 0, in Å from the defect's middle | move to x = 1, in Å | moments at x = 0 and 1, in μB", "nearest_atoms": ["Ge1 | 1.16 1.16 1.16 | 0.01 0.01 -0.09 | 0.16 0.08", "Ge2 | -1.16 -1.16 1.16 | -0.01 0.00 -0.08 | 0.16 0.07", "Ge3 | 1.16 -1.16 -1.16 | 0.01 0.00 0.09 | 0.16 0.08", "Ge4 | -1.16 1.16 -1.16 | -0.01 0.01 0.09 | 0.16 0.08", "Ge5 | 2.75 -2.75 -0.04 | 0.03 -0.02 -0.01 | 0.04 0.00", "Ge6 | -2.75 -2.75 0.04 | -0.03 -0.02 0.01 | 0.04 0.00", "Ge7 | -2.75 2.75 -0.04 | -0.03 0.02 -0.01 | 0.04 0.00", "Ge8 | 2.75 2.75 0.04 | 0.03 0.02 0.01 | 0.04 0.00", "Ge9 | 0.04 2.75 2.75 | 0.01 -0.02 -0.04 | 0.04 0.03", "Ge10 | 0.04 -2.75 -2.75 | 0.01 0.02 0.04 | 0.04 0.03"]}, "curves_in_HSE06": {"columns": "x | Q in u½Å | the cell's energy in eV above its own minimum, of v_Ge(-2) | of v_Ge(-3). Brackets mark a point that the curve leaves out, as one charge's electrons are changing their state there or before it, and a dash one that wasn't obtained.", "points": ["-7.34 | -15.91 | 2.583 | –", "-5.54 | -12.02 | 1.399 | –", "-4.14 | -8.97 | 0.716 | –", "-1.85 | -4.02 | 0.108 | (0.301)", "0.00 | 0.00 | 0.000 | 0.066", "0.25 | 0.54 | 0.003 | 0.038", "0.50 | 1.08 | 0.011 | 0.017", "0.75 | 1.63 | 0.025 | 0.004", "1.00 | 2.17 | 0.046 | 0.000", "2.40 | 5.21 | 0.306 | 0.153", "3.76 | 8.15 | (0.824) | 0.616", "5.10 | 11.06 | (1.636) | 1.405", "6.53 | 14.15 | (2.824) | 2.588"]}, "repeats": {"HSE06_in_64_sites_at_one_k_point": {"note": "An atom ended 0.3 Å from its start.", "level_above_valence_band_eV": 0.7, "distance_u½Å": 2.26, "relaxation_energies_eV": [0.09, 0.12], "barriers_eV": {"electron": 0.0, "hole": "not found, as the level stops moving"}}, "HSE06_in_440_sites_at_one_k_point": {"level_above_valence_band_eV": 0.55, "distance_u½Å": 2.8, "relaxation_energies_eV": [0.09, 0.11], "barriers_eV": {"electron": 0.03}, "cross_sections_at_300_K_cm²": {"electron": 4.4e-17, "hole": 1.5e-24}}, "hole's_barrier_in_HSE06_by_a_search_in_all_coordinates_eV": "It gave no result."}, "host_crystal": {"primitive_cell_Å": ["0.0000 2.8289 -2.8289", "-2.8285 -2.8288 0.0000", "0.0000 2.8289 2.8289"], "supercell_matrix": [[3, 6, 3], [3, 0, 3], [3, 0, -3]], "nearest_image_Å": 17, "means_over_directions_in_HSE06": {"optical_permittivity": 15.36, "static_permittivity": 15.4}, "masses_of_one_band_and_valley_in_HSE06": {"electron": {"density_of_states": 0.21, "harmonic_mean": 0.12}, "hole": {"density_of_states": 0.39, "harmonic_mean": 0.077}}}, "notes_on_the_results": {"notes_with_values_in_HSE06_unless_they_name_another_method": ["v_Ge(-2) has parallel spins that are shared among several atoms, which a hybrid's single determinant may favour too much.", "In the search for starts v_Ge(-2) had another spin within 0.1 eV, so its spin is undecided.", "In r²SCAN the level lies outside the gap, so one of the two charges would give up its carrier to a band.", "In r²SCAN the carrier changes its orbital on the defect between the minima. The curves keep to one orbital, so barriers beyond that change are less sure.", "In r²SCAN the carrier's orbital reaches across much of the cell, so its values may depend on the cell's size."]}, "run_times": ["HSE06 relaxation and search for lower electronic states in our DFT code, 3 runs (215 atoms): 51 to 80 s each on one H200.", "HSE06 in our DFT code: both charges' relaxations, the points of both curves, and the searches for lower electronic states, 3 runs (63 to 439 atoms): 61 to 1,053 s each on one H200.", "HSE06 relaxation of the perfect supercell, and band edges in the primitive cell, in our DFT code (216 atoms): 15 s on one H100.", "HSE06 electron–phonon couplings with the band edges in our DFT code, 2 runs (215 to 439 atoms): 309 to 1,087 s each on one H200.", "DD-r²SCAN in our DFT code: both charges' relaxations, the points of both curves, and the searches for lower electronic states (215 atoms): 634 s on one H200.", "DD-r²SCAN relaxation of the perfect supercell, and band edges in the primitive cell, in our DFT code (216 atoms): 21 s on one H200.", "HISS in our DFT code: both charges' relaxations, the points of both curves, and the searches for lower electronic states (215 atoms): 553 s on one H200.", "HISS relaxation of the perfect supercell, and band edges in the primitive cell, in our DFT code (216 atoms): 36 s on one H200.", "r²SCAN in our DFT code: both charges' relaxations, the points of both curves, and the searches for lower electronic states (215 atoms): 2,367 s on 32 vCPUs (AMD EPYC).", "r²SCAN relaxation of the perfect supercell, and band edges in the primitive cell, in our DFT code (216 atoms): 46 s on 32 vCPUs (AMD EPYC).", "HSE06 relaxation of the perfect supercell, and band edges in the primitive cell, in our DFT code, 2 runs (64 to 440 atoms): 11 to 20 s each on one H200.", "HSE06 search for the two states' crossing in all coordinates, in our DFT code (215 atoms): 4,746 s on one H100.", "HSE06 search for the two states' crossing in all coordinates, in our DFT code (215 atoms): 4,818 s on one H200."]}